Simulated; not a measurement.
{"formula": "Cs2CdCl3F", "space_group": "Immm", "property": "effective masses", "method": {"name": "r²SCAN+rVV10 without spin–orbit coupling or phonons, as the bare bands' conductivity masses, averaged over each edge's carriers at 300 K", "program": "The DFT code and BoltzTraP2 26.3.1", "known_error": "In our tests against HSE06 with spin–orbit coupling, r²SCAN's mean masses were 8% off for the electrons of 12 semiconductors and 13% off for the holes of nine, which were mostly too light."}, "notes": ["A carrier's mass is the harmonic mean over directions.", "The distance to the next band is the least at one k-point, among the states within 0.1 eV of the edge.", "Coordinates of k are in the reciprocal axes of the conventional cell.", "The remaining notes are on the crystal's structure and ground state.", "The gap of a halide in r²SCAN+rVV10 is typically 25 to 35% too narrow, by our tests."], "structure": {"cell": {"a": 4.511, "b": 5.296, "c": 17.171}, "sites": [["Cs", "4i", 0, 0, 0.3548], ["Cd", "2a", 0, 0, 0], ["Cl", "2d", 0.5, 0, 0.5], ["Cl", "4i", 0, 0, 0.1527], ["F", "2b", 0, 0.5, 0.5]], "relaxed_in": "r²SCAN+rVV10", "starting_structure": "a calculated one from the Alexandria database"}, "values": {"electron_mass_mₑ": 0.5, "electron_masses_by_direction_mₑ": {"along b": 0.42, "along c": 0.55, "along a": 0.56}, "electron_density_of_states_mass_mₑ": 0.49, "effective_density_of_conduction_states_at_300_K_per_cm3": 8.7e+18, "conduction_bottom_at": "Γ", "distance_to_the_next_conduction_band_eV": 2.02, "hole_mass_mₑ": 2.6, "hole_masses_by_direction_mₑ": {"along b": 0.96, "along c": 17, "along a": 24}, "hole_density_of_states_mass_mₑ": 6.0, "effective_density_of_valence_states_at_300_K_per_cm3": 3.7e+20, "valence_top_at": "zone-boundary point k = (0.5, 0.5, 0)", "distance_to_the_next_valence_band_eV": 0.09}, "ground_state": {"method": "r²SCAN+rVV10", "program": "dft", "energy_above_hull_meV_per_atom": 23, "magnetic_order": "none"}, "run_times": {"this_property": ["r²SCAN+rVV10 single point with band energies, 2 runs (7 atoms, 64 k-points): 9 s (bands at 50 k-points) and 10 s (bands at 4 k-points) on 4 vCPUs (AMD EPYC).", "r²SCAN+rVV10 single point with band energies, 4 runs (7 atoms, 64 k-points): from 13 s (bands at 258 k-points) to 26 s (bands at 320 k-points) on 16 vCPUs (Intel Xeon), summing to 73 s.", "BoltzTraP2, band interpolation and Boltzmann transport (7 atoms, 6 bands, 541 irreducible k-points): 19 s on 4 vCPUs (AMD EPYC).", "Together these used 22 vCPU-minutes."]}}